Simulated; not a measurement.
{"formula": "LaPd2H3", "space_group": "Cc", "property": "effective masses", "method": {"name": "r²SCAN without spin–orbit coupling or phonons, as the bare bands' conductivity masses, averaged over each edge's carriers at 300 K", "program": "The DFT code and BoltzTraP2 26.3.1", "known_error": "In our tests against HSE06 with spin–orbit coupling, r²SCAN's mean masses were 8% off for the electrons of 12 semiconductors and 13% off for the holes of nine, which were mostly too light."}, "notes": ["A carrier's mass is the harmonic mean over directions.", "The distance to the next band is the least at one k-point, among the states within 0.1 eV of the edge.", "Coordinates of k are in the reciprocal axes of the conventional cell."], "caution": "The crystal's structure or ground state is in some doubt; see the notes after the results.", "structure": {"cell": {"a": 7.277, "b": 8.329, "c": 5.312, "beta": 100.07}, "sites": [["La", "4a", 0, 0.1962, 0], ["Pd", "4a", 0.179, 0.4709, 0.662], ["Pd", "4a", 0.3126, 0.0326, 0.7975], ["H", "4a", 0.1829, 0.0994, 0.4961], ["H", "4a", 0.3159, 0.4218, 0.974], ["H", "4a", 0.4449, 0.1258, 0.0837]], "relaxed_in": "r²SCAN", "starting_structure": "a calculated one from the Alexandria database"}, "values": {"electron_mass_mₑ": 0.67, "electron_masses_by_direction_mₑ": {"along b": 0.49, "at 4° from a": 0.59, "at 4° from the normal to the ab plane": 1.4}, "electron_density_of_states_mass_mₑ": 2.3, "effective_density_of_conduction_states_at_300_K_per_cm3": 8.6e+19, "conduction_bottom_at": "near k = (0.49, 0.5, −0.2)", "distance_to_the_next_conduction_band_eV": 0.23, "hole_mass_mₑ": 1.2, "hole_masses_by_direction_mₑ": {"at 17° from c": 0.89, "along b": 1.1, "at 17° from the normal to the bc plane": 1.8}, "hole_density_of_states_mass_mₑ": 3.1, "effective_density_of_valence_states_at_300_K_per_cm3": 1.3e+20, "valence_top_at": "near k = (0.29, 0.49, 0.45)", "distance_to_the_next_valence_band_eV": 0.19}, "ground_state": {"method": "r²SCAN", "program": "dft", "energy_above_hull_meV_per_atom": 54, "magnetic_order": "none"}, "notes_on_the_results": {"notes": ["The remaining notes are on the crystal's structure and ground state.", "Started from a learned potential's guess instead, DFT relaxes the crystal into another form, with space group Imma and 13.04 Å³ per atom, which is 30 meV per atom lower, and which the energy above the hull doesn't count.", "At its size, the gap in r²SCAN is typically 20 to 40% too narrow, by our tests, and can be under half the real one."]}, "run_times": {"this_property": ["r²SCAN single point with band energies, 5 runs (12 atoms, 60 k-points): from 14 s (bands at 320 k-points) to 25 s (bands at 289 k-points) on 16 vCPUs, summing to 93 s.", "r²SCAN single point with band energies (12 atoms, 60 k-points, bands at 2 k-points): 14 s on 4 vCPUs (Intel Xeon).", "BoltzTraP2, band interpolation and Boltzmann transport (12 atoms, 4 bands, 625 irreducible k-points): 7 s on 4 vCPUs (Intel Xeon).", "Together these used 26 vCPU-minutes."]}}